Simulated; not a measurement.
{"formula": "Na2SrThCl8", "space_group": "P2/m", "property": "relaxed structure and formation energy", "method": {"name": "r²SCAN+rVV10", "program": "our DFT code"}, "notes": ["The values with spin–orbit coupling rest on a further run, with no atom moved. All the others leave it out. In our tests on ThN and ThTe, the coupling raised the formation energy by 0.01 eV per atom in our DFT code, but by 0.06 and 0.03 in VASP.", "The hull is built from a list of measured and predicted phases of these elements, in the same method. Most of those were relaxed by a learned potential and then loosely by DFT, which in a few left the potential's cell as it was.", "In our tests the cohesive energies of Th to Cm missed by up to 1 eV per atom.", "A label such as Cl1 counts that element's sites, in the structure's order.", "The formation energy is relative to bcc Na, fcc Sr (ferromagnetic in r²SCAN+rVV10, unlike the real metal; the moments lower that metal by about 8 meV per Sr atom), fcc Th and Cl₂ molecules.", "Our list of phases has no other structure of this formula, so none was compared.", "Thorium has no stable isotope, so this crystal is radioactive.", "The gap of a halide in r²SCAN+rVV10 is typically 25 to 35% too narrow, by our tests."], "structure": {"cell": {"a": 6.304, "b": 8.644, "c": 6.457, "beta": 91.37}, "sites": [["Na", "2i", 0, 0.2351, 0], ["Sr", "1g", 0.5, 0, 0.5], ["Th", "1h", 0.5, 0.5, 0.5], ["Cl", "2m", 0.2332, 0, 0.1538], ["Cl", "2n", 0.2408, 0.5, 0.165], ["Cl", "4o", 0.2636, 0.2695, 0.6573]], "relaxed_in": "r²SCAN+rVV10", "before_relaxation": {"source": "a calculated one from the Alexandria database", "space_group": "P2/m", "cell": {"a": 6.559, "b": 8.776, "c": 6.698, "beta": 92.47}, "sites": [["Na", "2i", 0, 0.2333, 0], ["Sr", "1g", 0.5, 0, 0.5], ["Th", "1h", 0.5, 0.5, 0.5], ["Cl", "2m", 0.2115, 0, 0.1805], ["Cl", "2n", 0.2229, 0.5, 0.193], ["Cl", "4o", 0.2926, 0.2718, 0.6738]]}}, "values": {"formation_energy_eV_per_atom": -2.448, "energy_above_hull_meV_per_atom": 80, "cohesive_energy_eV_per_atom": 4.2, "band_gap_eV": 4.07, "gap_is_direct": false, "least_direct_gap_eV": 4.12, "density_g_per_cm3": 3.06, "volume_Å3_per_atom": 29.32, "magnetic_order": "none", "formation_energy_with_spin_orbit_eV_per_atom": -2.448, "band_gap_with_spin_orbit_eV": 3.99, "least_direct_gap_with_spin_orbit_eV": 4.01, "dimensions_of_bonding": 3, "is_polar": false, "nearest_neighbours_Å": {"Na–Cl": 2.68, "Th–Cl": 2.68, "Sr–Cl": 2.77}, "neighbours": {"Na": "6 Cl (2 at 2.68, 2 at 2.81 and 2 at 2.93 Å) [NaCl₆ octahedron, angles 77 to 101°]", "Sr": "6 Cl (2 at 2.77 and 4 at 2.96 Å) [SrCl₆ octahedron, angles 76 to 104°]", "Th": "6 Cl (2 at 2.68 and 4 at 2.70 Å) [ThCl₆ octahedron, angles 85 to 95°]", "Cl1": "2 Na at 2.68 Å and 1 Sr at 2.77 Å", "Cl2": "1 Th at 2.68 Å and 2 Na at 2.93 Å", "Cl3": "1 Th at 2.70 Å, 1 Na at 2.81 Å and 1 Sr at 2.96 Å"}, "lowest_mixture_of_other_formulas": [{"formula": "ThCl4", "space_group": "I4_1/a", "share_of_atoms": 0.417, "formation_energy_eV_per_atom": -2.589, "structure_is_from": "the Materials Project"}, {"formula": "NaCl", "space_group": "Fm-3m", "share_of_atoms": 0.333, "formation_energy_eV_per_atom": -2.147, "structure_is_from": "the Materials Project"}, {"formula": "SrCl2", "space_group": "Pnma", "share_of_atoms": 0.25, "formation_energy_eV_per_atom": -2.932, "structure_is_by_analogy": true}], "energy_above_that_mixture_meV_per_atom": 80}, "notes_on_the_results": {"notes": ["DFT reaches this structure both by itself and after a learned potential has taken the relaxation's first steps. No distortion of lower symmetry was looked for, except any that an order of spins or orbitals brings, so the crystal may be unstable against one.", "Through its 6 Cl, Na shares edges with 2 Na, and corners with 4 Sr and 4 Th. Through its 6 Cl, Sr shares edges with 2 Th, and corners with 8 Na. Through its 6 Cl, Th shares edges with 2 Sr, and corners with 8 Na.", "The SrCl₂ in the mixture lies 9 meV per atom below a measured form, which is in space group Fm-3m (COD 1541509).", "No moments survive from a start with parallel spins.", "The band gap is indirect, from Γ to the zone-boundary point k = (0.5, 0.5, −0.5). The least direct gap lies at Γ. Here k is in the reciprocal axes of the conventional cell."], "on_the_method": {"known_error": "On compounds with a large volume per atom in our tests, it missed measured formation enthalpies by 0.06 eV per atom and volumes by 1.7% on average. Its competing phases and elements may have used any of our builds. Put on one zero, their energies agreed within 0.13 meV per atom in nine of ten, but about one magnetic run in fifty ended in another state."}}, "run_times": {"relaxation_and_ground_state": ["The learned potential PET-MAD, first guess at the structure, which DFT may not use (12 atoms): 9 s on 4 vCPUs (AMD EPYC).", "Our DFT code, r²SCAN+rVV10 single point, 3 runs (12 atoms): from 10 s (24 k-points) to 23 s (36 k-points, spin-polarised) on 4 vCPUs (Intel Xeon), summing to 52 s.", "Our DFT code, r²SCAN+rVV10 single point (12 atoms, 108 k-points): 11 s on 16 vCPUs (Intel Xeon).", "Our DFT code, r²SCAN+rVV10 relaxation (12 atoms, 36 k-points, 5 steps): 10 s on 16 vCPUs (Intel Xeon).", "Our DFT code, r²SCAN+rVV10 relaxation (12 atoms, 16 k-points, 6 steps): 24 s on 4 vCPUs (Intel Xeon).", "Our DFT code, r²SCAN+rVV10 single point with band energies (12 atoms, 36 k-points, bands at 89 k-points): 12 s on 16 vCPUs (Intel Xeon).", "Our DFT code, r²SCAN+rVV10 single point with band energies (12 atoms, 36 k-points, bands at 10 k-points): 13 s on 4 vCPUs (Intel Xeon).", "Our DFT code, r²SCAN+rVV10+SOC single point with band energies (12 atoms, 24 k-points, bands at 14 k-points): 11 s on 16 vCPUs (Intel Xeon).", "Together these used 18 vCPU-minutes."]}}